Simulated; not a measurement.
{"formula": "Cs2KMg2Br7", "space_group": "I4/mmm", "property": "spin–orbit splittings at the band edges", "method": {"name": "r²SCAN with spin–orbit coupling", "program": "dft", "known_error": "In our tests on 11 semiconductors with no atom heavier than tellurium, r²SCAN's split-off energies were typically 5% under the measured ones (in Carrier and Wei, arXiv:cond-mat/0403409), while its gaps are usually too narrow, and its spin splittings have had only one test against measurement (Sakano et al., arXiv:1205.3005)."}, "notes": ["The bands, and so the gap, were made self-consistent with spin–orbit coupling, with no atom moved.", "The crystal has an inversion, which with time reversal keeps every level twofold, so no band's spins are split.", "Coordinates of k are in the reciprocal axes of the conventional cell.", "The remaining notes are on the crystal's structure and ground state.", "The gap of a halide in r²SCAN+rVV10 is typically 25 to 35% too narrow, by our tests."], "values": {"r²SCAN_gap_without_the_coupling_eV": 4.1, "r²SCAN_gap_with_the_coupling_eV": 4.02, "valence_top_at": "zone-boundary point k = (0.5, 0.5, 0)", "conduction_bottom_at": "Γ", "valence_spin_splitting_meV": 0, "valence_spin_splitting_coefficient_α_eV_Å": 0, "conduction_spin_splitting_meV": 0, "conduction_spin_splitting_coefficient_α_eV_Å": 0}, "structure": {"cell": {"a": 5.316, "c": 27.928}, "sites": [["Cs", "4e", 0, 0, 0.1811], ["K", "2a", 0, 0, 0], ["Mg", "4e", 0, 0, 0.4043], ["Br", "2b", 0, 0, 0.5], ["Br", "4e", 0, 0, 0.31], ["Br", "8g", 0, 0.5, 0.0905]], "relaxed_in": "r²SCAN+rVV10", "starting_structure": "a calculated one from the Alexandria database"}, "ground_state": {"method": "r²SCAN+rVV10", "program": "dft", "energy_above_hull_meV_per_atom": 45, "magnetic_order": "none"}, "notes_on_the_results": {"notes": ["Without the coupling, neither edge is a threefold level that lies clear of the other bands, so no split-off energy is given."]}, "run_times": {"this_property": ["r²SCAN single point, 2 runs (12 atoms): 8 s (25 k-points) and 14 s (100 k-points) on 4 vCPUs (Intel Xeon).", "r²SCAN single point with band energies, 2 runs (12 atoms, 25 k-points): 15 s (bands at 20 k-points) and 19 s (bands at 30 k-points) on 4 vCPUs (Intel Xeon).", "r²SCAN+SOC single point with band energies (12 atoms, 25 k-points, with a search for the band edges over many further k-points): 13 s on 16 vCPUs (Intel Xeon).", "Together these used 7.2 vCPU-minutes."]}}